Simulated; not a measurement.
{"formula": "SrCa4Cu2N4", "space_group": "P4/ncc", "property": "refractive index and optical absorption", "method": {"name": "r²SCAN by independent particles, moved to HSE06's gap, without excitons, local fields, phonons or spin–orbit coupling", "program": "dft", "known_error": "In our tests on 54 crystals with direct gaps over 1.2 eV, it missed the refractive index measured below the gap by 3% on average, while Abbe numbers were about a quarter too high, and absorption near the edge was often only half the measured."}, "notes": ["The onsets share the error of HSE06's gap. In our tests on 80 compounds of Cu or Ag, HSE06 missed the measured gap by 0.35 eV on average, and was usually too narrow."], "caution": "Some of these results are doubtful; see the notes after them.", "structure": {"origin_choice": 2, "cell": {"a": 8.096, "c": 12.375}, "sites": [["Sr", "4c", 0.25, 0.25, 0.1468], ["Ca", "16g", 0.0809, 0.6321, 0.0888], ["Cu", "8f", 0.094, 0.906, 0.25], ["N", "16g", 0.0606, 0.6306, 0.8956]], "relaxed_in": "r²SCAN", "starting_structure": "a guess, made by putting other elements into another crystal's structure, and relaxing or resizing it with learned potentials"}, "values": {"refractive_index_at_long_wavelengths": 2.47, "electronic_permittivity": 6.11, "refractive_index_at_589_nm": 2.69, "refractive_index_at_589_nm_by_polarisation": {"across c": 2.51, "along c": 3.01}, "birefringence_at_long_wavelengths": 0.236, "birefringence_at_589_nm": 0.505, "abbe_number": null, "onset_of_direct_absorption_at_1_per_μm_eV": 1.36, "onset_above_band_gap_eV": 0.18, "onset_of_direct_absorption_at_10_per_μm_eV": 2.47, "direct_absorption_at_589_nm_per_μm": 4.1, "efficiency_of_an_ideal_solar_cell_0.5_μm_thick_by_direct_absorption_percent": 27.8}, "ground_state": {"method": "r²SCAN", "program": "dft", "energy_above_hull_meV_per_atom": 0, "magnetic_order": "none"}, "notes_on_the_results": {"notes": ["Every transition is moved up by 0.71 eV, which makes the least direct gap 1.23 eV, as in HSE06. The band gap in HSE06 is 1.18 eV, and without phonons nothing is absorbed between the two.", "The transition across r²SCAN's least direct gap, at Γ, is weak: its Kane energy 2|p|²/m is 0.02 eV, as a mean over polarisations (0.04 across c and 0.00 along c). That is summed over the 3 transitions within about 0.03 eV of the lowest. The first transition at that point whose mean Kane energy is 1 eV or more lies 1.65 eV higher.", "Some polarisation reaches 1 per μm at 1.33 eV, and at 1.54 eV all of them do, a spread of 0.21 eV. By axis, it is first reached at 1.33 eV across c and 1.54 eV along c.", "Up to 8 eV, the mean ε₂, smoothed by 0.1 eV, has peaks of 1.3 at 1.7 eV, 6.0 at 3.1 eV and 6.9 at 4.3 eV.", "Light of 589 nm lies above the direct gap, so the index there is the real part of a complex one, which we haven't tested and which can change fast with the wavelength. The mean index rises by 0.2841 from 656 to 486 nm, for an Abbe number of 5.9, which doesn't count, since the crystal absorbs at or near those wavelengths.", "Sunlight (AM1.5G) offers 40.9 mA/cm² above the band gap of 1.18 eV, of which a film 500 nm thick on a mirror, with no reflection at its front, absorbs 34.2. With only the radiative loss of a perfect absorber with that gap, a film's efficiency would be 27.8%. That is as uncertain as the absorption near the edge.", "The shift exceeds the gap that it corrects, so the strength of the absorption near the edge is uncertain.", "The remaining notes are on the crystal's structure and ground state.", "In r²SCAN, a gap as narrow as this crystal's is often half the real one, or less."]}, "run_times": {"this_property": ["HSE06 single point with band energies (44 atoms, 18 k-points, bands at 5 k-points): 88 s on 32 vCPUs (AMD EPYC).", "r²SCAN single point with independent-particle optics (44 atoms, 36 k-points, 18-point k-mesh for the optics, 475 bands, k·p interpolation between the k-points): 1.7 min on 16 vCPUs (AMD EPYC).", "r²SCAN single point with independent-particle optics (44 atoms, 36 k-points, 1 k-point for the optics, 160 empty bands): 37 s on 16 vCPUs (AMD EPYC).", "Together these used 83 vCPU-minutes."]}}